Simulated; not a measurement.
{"property": "binding energies and charge levels of a defect pair", "host": "wurtzite AlN", "formula": "AlN", "space_group": "P6_3mc", "defect": "O on a site of N next to an interstitial H", "symbol": "O_N–H_i", "method": "The defects' values and the gaps are calculated by DFT, and not measured. The main ones are the hybrid HSE06's, with PBE0's and r²SCAN's beside them where those were obtained. The program is the DFT code, a plane-wave PAW code, at 420 eV, with one mean-value k-point in each supercell. In every functional the cell is held at r²SCAN's lattice, and the host's sites and the distances between them are r²SCAN's. At each charge r²SCAN relaxed many starts in the small cell (sites, bonds made or broken, spins and random moves), and the best of those in the main cell. HSE06 then relaxed the best few at the charges that might be stable, with further starts where a carrier might settle on one atom. PBE0, whose gap is wider, relaxed HSE06's lowest states again. Charged cells have Kumagai and Oba's correction (Phys. Rev. B 89, 195205), by our own code, with the static permittivity. Band edges are the perfect crystal's in the same functional, a hybrid's from a coarse mesh plus r²SCAN's change to a fine one, and they aren't shifted to the measured gap. As a check of the size, r²SCAN's lowest structures were relaxed again in the large cell. There is no spin–orbit coupling, dispersion term or vibrational energy. Each run's spin is collinear and fixed. Open shells with no net spin were tried only on dangling bonds in a covalent crystal, or where some moments had turned over by themselves. Holes on separate anions were mostly tried only with parallel spins, so their net spin is undecided.", "known_error": "Against 60 measured levels of pairs, most of them in Si and none a deep one in an oxide, this method's HSE06 missed by 0.09 eV on average and by at most 0.42, so close levels or spins may be in the wrong order, and 14 of the 60 came out metastable or at or beyond a band's edge. Against 18 measured binding energies HSE06 missed by 0.21 eV on average and by at most 0.74, nearly always binding too strongly. Other functionals' values weren't checked against measurements. Levels in wide-gap oxides and nitrides are probably less sure, since they move with the share of exact exchange. The large cell moved about 95% of r²SCAN's levels and bindings by 0.09 eV or less, though it tends to move a layered host's further. Searching 61 defects again, with three times the random moves, found a lower state in HSE06 for 5 of them, by 0.2 to 0.5 eV, and at 7 of 183 stable charges.", "definitions": "The two parts are nearest neighbours of their kinds of site, and an interstitial lies beside its partner or on an atom beside it. A binding energy is the separate parts' energy less the pair's, so it's positive where they attract. At a fixed charge the parts share it in the cheapest way that their counted states allow, which may leave a hole (h⁺) or an electron (e⁻) to the crystal. At a given Fermi level each has its own stable charge, and electrons come and go at that level. A neutral defect is the lowest of its neutral state and its charged ones with their carriers given to the crystal, at the band's edge or self-trapped. Each charge has the lowest sites, shape and spin that were found for it, so a level may join states on unlike sites. Levels are thermodynamic. Stable charges, structures and unlabelled values are HSE06's. A level at or just beyond an edge is of a localised state, and may lie inside the real gap, above all where HSE06's is too narrow. Another functional's values are for the same charges, from its own valence band, and may lie outside its own gap. They're left out where no such state was obtained in it, or its lowest isn't counted. A state isn't counted if a carrier has over 30% of its weight spread on the far half of the atoms, so shallow, hydrogen-like levels are missing, and such a donor or acceptor shows as charged across the gap. Nor is one in which the host breaks down at an extreme charge, by joining its anions with more holes than the parts bring or by further atoms leaving their sites, though most that have a milder charge's shape do count, as do most pairs with v_O at +2. Such states weren't searched in full. A state's energy is its cell's less the perfect cell's, with its electrons exchanged at the valence band's top and no reservoir for its atoms. Its nearest atoms are in Å from its middle. An atom's moment is the spin in its share of the cell, which can be a neighbour's dangling bond's. A small v is a vacancy.", "notes_with_values_in_HSE06_unless_they_name_another_method": [], "band_gap_eV": {"HSE06": 5.6, "PBE0": 6.32, "r2SCAN": 4.88}, "binding_energies": {"at_fixed_charge": [{"reaction": "O_N(+1) + H_i(+1) → O_N–H_i(+2)", "binding_eV": {"HSE06": -0.6, "PBE0": -0.6, "r2SCAN": -0.61, "r2SCAN_in_the_large_cell": -0.61}}, {"reaction": "O_N(+1) + H_i(-1) → O_N–H_i(0)", "binding_eV": {"HSE06": 0.99, "PBE0": 0.99, "r2SCAN": 1.0, "r2SCAN_in_the_large_cell": 0.99}}], "by_fermi_level_in_HSE06": [{"fermi_level": "the valence band's top", "reaction": "O_N(+1) + H_i(+1) → O_N–H_i(+2)", "binding_eV": {"HSE06": -0.6}}, {"fermi_level": "mid-gap", "reaction": "O_N(+1) + H_i(+1) + 2 e⁻ → O_N–H_i(0)", "binding_eV": {"HSE06": 0.13}}, {"fermi_level": "the conduction band's bottom", "reaction": "O_N(-1) + H_i(-1) → O_N–H_i(0) + 2 e⁻", "binding_eV": {"HSE06": 0.08}}], "between_neutral_defects_in_HSE06": {"binding_eV": {"HSE06": 3.91}, "with_their_carriers_in_the_crystal": []}}, "stable_charges_in_HSE06": [2, 0], "charge_transition_levels": [{"transition": "(+2/0)", "above_valence_band_eV": {"HSE06": 2.44, "PBE0": 2.81, "r2SCAN": 1.81, "r2SCAN_in_the_large_cell": 1.82}, "below_conduction_band_in_HSE06_eV": 3.16}], "levels_of_metastable_charges_between": [{"transition": "(+2/+1)", "above_valence_band_eV": {"HSE06": 3.39, "r2SCAN": 2.65}, "below_conduction_band_in_HSE06_eV": 2.21}, {"transition": "(+1/0)", "above_valence_band_eV": {"HSE06": 1.48, "r2SCAN": 0.97}, "below_conduction_band_in_HSE06_eV": 4.11}], "levels_at_or_just_beyond_an_edge_in_HSE06": [{"transition": "(0/-2)", "above_valence_band_eV": {"HSE06": 5.65, "PBE0": 6.03, "r2SCAN": 5.12, "r2SCAN_in_the_large_cell": 5.11}, "below_conduction_band_in_HSE06_eV": -0.05, "below_conduction_band_in_PBE0_eV": 0.29}], "parts_alone": {"O_N": {"stable_charges_in_HSE06": [1, -1], "charge_transition_levels": [{"transition": "(+1/-1)", "above_valence_band_eV": {"HSE06": 5.14, "PBE0": 5.52, "r2SCAN": 4.61, "r2SCAN_in_the_large_cell": 4.62}, "below_conduction_band_in_HSE06_eV": 0.46}], "levels_of_metastable_charges_between": [{"transition": "(+1/0)", "above_valence_band_eV": {"HSE06": 5.31, "PBE0": 5.69, "r2SCAN": 4.69, "r2SCAN_in_the_large_cell": 4.69}, "below_conduction_band_in_HSE06_eV": 0.29}, {"transition": "(0/-1)", "above_valence_band_eV": {"HSE06": 4.97, "PBE0": 5.35, "r2SCAN": 4.53, "r2SCAN_in_the_large_cell": 4.54}, "below_conduction_band_in_HSE06_eV": 0.62}]}, "H_i": {"stable_charges_in_HSE06": [1, -1], "charge_transition_levels": [{"transition": "(+1/-1)", "above_valence_band_eV": {"HSE06": 3.23, "PBE0": 3.61, "r2SCAN": 2.62, "r2SCAN_in_the_large_cell": 2.62}, "below_conduction_band_in_HSE06_eV": 2.37}], "levels_of_metastable_charges_between": [{"transition": "(+1/0)", "above_valence_band_eV": {"HSE06": 4.07, "r2SCAN": 3.36}, "below_conduction_band_in_HSE06_eV": 1.53}, {"transition": "(0/-1)", "above_valence_band_eV": {"HSE06": 2.39, "r2SCAN": 1.87}, "below_conduction_band_in_HSE06_eV": 3.2}]}}, "states": [{"method": "HSE06", "charge": 2, "stable_for_fermi_levels_eV": [0.0, 2.44], "net_spin_μB": 0, "structure": "One H lies between the sites, with 1 N at 1.01 Å. One O lies on a 4-fold site of N, with 4 Al at 1.85 to 2.01 Å. Those two atoms are 2.71 Å apart. Of the host's other atoms, these have drawn together: Al–Al from 3.07 to 2.57 Å, N–Al from 3.08 to 2.02 Å and Al–Al from 3.07 to 2.57 Å. Of the host's other atoms, these have drawn apart: N–Al from 1.90 to 2.99 Å.", "energy_eV": {"HSE06": -202.065}, "of_which_Kumagai_Oba_correction_eV": 0.82, "nearest_atoms": ["H 0.87 0.51 0.90", "O -0.87 -0.51 -0.90", "N 0.73 0.41 1.90", "Al 0.73 0.41 -1.09", "Al -0.84 -2.35 -0.20", "Al -2.45 0.43 -0.20", "Al -0.94 -0.55 -2.92", "Al 0.71 2.26 2.36", "Al 2.32 -0.52 2.35", "N 0.70 2.21 -0.86", "Al -0.87 -0.51 2.34", "N 2.27 -0.52 -0.86"], "next_state_found": {"method": "HSE06", "higher_by_eV": {"HSE06": 0.04}, "net_spin_μB": 0, "structure": "One O lies on a 4-fold site of N, with 4 Al at 1.91 to 1.99 Å. One H lies between the sites, with 1 N at 1.04 Å. Those two atoms are 2.75 Å apart."}}, {"method": "HSE06", "charge": 1, "stable_for_fermi_levels_eV": null, "net_spin_μB": 1, "structure": "One O lies on a 4-fold site of N, with 4 Al at 1.93 to 1.98 Å and 1 H at 2.32 Å. One H lies between the sites, with 3 Al at 1.96 to 2.02 Å, 5 N at 2.08 to 2.33 Å and 1 O at 2.32 Å. Those two atoms are 2.32 Å apart. Its largest moments, in μB, are 0.52 on H.", "energy_eV": {"HSE06": -198.675}, "of_which_Kumagai_Oba_correction_eV": 0.22}, {"method": "HSE06", "charge": 0, "stable_for_fermi_levels_eV": [2.44, 5.6], "net_spin_μB": 0, "structure": "One O lies on a 4-fold site of N, with 4 Al at 1.86 to 2.02 Å and 1 H at 2.20 Å. One H lies between the sites, with 3 Al at 1.69 to 1.89 Å. Those two atoms are 2.20 Å apart.", "energy_eV": {"HSE06": -197.19}, "of_which_Kumagai_Oba_correction_eV": 0, "nearest_atoms": ["O 0.79 0.45 -0.62", "H -0.79 -0.45 0.62", "Al -0.94 1.16 0.15", "Al 0.54 -1.40 0.15", "Al 2.27 1.31 0.09", "Al 0.68 0.39 -2.50", "Al -2.36 -1.36 0.11", "N -2.52 0.41 -0.56", "N 0.69 -1.43 2.05", "N -0.90 -2.40 -0.56", "N -0.90 1.31 2.05", "N -2.45 -1.42 2.03", "Al 0.64 0.37 2.62"], "next_state_found": {"method": "HSE06", "higher_by_eV": {"HSE06": 0.28}, "net_spin_μB": 0, "structure": "One H lies between the sites, with 3 Al at 1.71 to 1.85 Å. One O lies on a 4-fold site of N, with 4 Al at 1.87 to 2.08 Å and 1 H at 2.20 Å. Those two atoms are 2.20 Å apart."}}, {"method": "HSE06", "charge": -1, "stable_for_fermi_levels_eV": null, "net_spin_μB": 1, "structure": "One O lies 0.53 Å from a 4-fold site of N, with 3 Al at 1.77 to 1.86 Å and 1 H at 2.29 Å. One H lies between the sites, with 3 Al at 1.68 to 1.95 Å. Those two atoms are 2.29 Å apart. Its largest moments, in μB, are 0.25 on Al, 0.18 on Al and 0.11 on O.", "energy_eV": {"HSE06": -191.425}, "of_which_Kumagai_Oba_correction_eV": 0.18}, {"method": "HSE06", "charge": -2, "stable_for_fermi_levels_eV": null, "net_spin_μB": 0, "structure": "One O lies between the sites, with 3 Al at 1.77 to 1.84 Å. One H lies between the sites, with 3 Al at 1.76 to 1.91 Å. A 4-fold site of N is empty, 1.01 Å from the O and 1.98 Å from the H. Those two atoms are 2.35 Å apart.", "energy_eV": {"HSE06": -185.885}, "of_which_Kumagai_Oba_correction_eV": 0.745}, {"method": "HSE06", "charge": -3, "stable_for_fermi_levels_eV": null, "net_spin_μB": 1, "structure": "One H lies between the sites, with 3 Al at 1.75 to 1.95 Å. One O lies between the sites, with 3 Al at 1.77 to 1.86 Å. A 4-fold site of N is empty, 1.95 Å from the H and 1.10 Å from the O. Those two atoms are 2.35 Å apart. Its largest moments, in μB, are 0.19 on Al, 0.15 on Al and 0.14 on Al.", "energy_eV": {"HSE06": -179.421}, "of_which_Kumagai_Oba_correction_eV": 1.696}], "search": {"charges_tried": [-4, -3, -2, -1, 0, 1, 2, 3, 4], "r2SCAN_relaxations_in_the_small_cell": 503, "r2SCAN_relaxations_in_the_main_cell": 57, "HSE06_relaxations": 24}, "host_crystal": {"lattice": "relaxed in r²SCAN", "primitive_cell_Å": ["3.1066 0.0000 0.0000", "-1.5533 2.6904 0.0000", "0.0000 0.0000 4.9785"], "atoms_Å": ["Al 0.0000 1.7936 0.0010", "Al 1.5533 0.8968 2.4902", "N 0.0000 1.7936 1.9008", "N 1.5533 0.8968 4.3900"], "static_permittivity_in_r2SCAN_xx_yy_zz": [7.7, 7.7, 9.1], "supercells": {"small": {"atoms": 72, "nearest_image_Å": 9.6}, "main": {"atoms": 160, "nearest_image_Å": 12.4, "matrix": [[-4, 0, 0], [1, -2, 2], [2, 5, 0]], "k_point": [0.188, 0.145, 0.25]}, "large": {"atoms": 320, "nearest_image_Å": 15.9}}}, "run_times": ["search of many r²SCAN relaxations, four at a time, in the small cell, 13 runs (72 to 73 atoms): 305 to 720 s each on 16 vCPUs (AMD EPYC).", "r²SCAN relaxation, in the main cell, 58 runs: 26 to 202 s each on 8 vCPUs (AMD EPYC, Intel Xeon).", "HSE06 band edges, in the primitive cell (4 atoms): 8 s on 32 vCPUs (AMD EPYC).", "r²SCAN band edges, in the primitive cell, 2 runs (4 atoms): 6 to 10 s each on 32 vCPUs (AMD EPYC).", "HSE06 relaxation, in the main cell, 25 runs: 5 to 12 s each on one H100.", "r²SCAN relaxation, in the large cell: 29 s on 32 vCPUs (AMD EPYC).", "r²SCAN relaxation, in the large cell, 3 runs: 5 to 7 s each on one H100.", "PBE0 relaxation, in the main cell, 4 runs: 4 to 5 s each on one H100.", "PBE0 band edges, in the primitive cell (4 atoms): 9 s on 32 vCPUs (AMD EPYC)."]}